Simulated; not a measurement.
{"formula": "FrHoCdSe3", "space_group": "Cmcm", "property": "relaxed structure and formation energy", "method": {"name": "r²SCAN+rVV10", "program": "our DFT code", "known_error": "On compounds with a large volume per atom in our tests, it missed measured formation enthalpies by 0.06 eV per atom and volumes by 1.7% on average."}, "notes": ["DFT took every step of the relaxation. No distortion of lower symmetry was looked for, except any that an order of spins or orbitals brings, so the crystal may be unstable against one.", "The values with spin–orbit coupling rest on a further run, with no atom moved. All the others leave it out.", "The hull is built from a list of measured and predicted phases of these elements, in the same method. Most of those were relaxed by a learned potential and then loosely by DFT, which in a few left the potential's cell as it was.", "A label such as Se1 counts that element's sites, in the structure's order.", "Our list of phases has no other structure of this formula, so none was compared.", "Nearly all the compounds of Fr from which the hull is built are copies of like elements' compounds, so a missing competing phase is likelier than usual.", "Ho is calculated as trivalent, with its 4f electrons held in the core, so their moment and levels are left out. Its PAW file is pslibrary's, regenerated with an added f projector that was set by agreement with VASP.", "Holding 4f in the core leaves false steps in formation energy from one lanthanide to the next. The energy above the hull mostly cancels these steps. A frozen 4f shell overstates the lanthanides' contraction. In our r²SCAN tests against measured cells, insulators' volumes were typically 2% too large with Pr or Nd and 1 to 2% too small with Dy to Tm, against 0.5% too large with Y, La or Lu.", "Francium has no stable isotope, so this crystal is radioactive.", "The gap in r²SCAN+rVV10 is usually too narrow, but the 4f levels that are left out, above all Pr's and Tb's, can really lie inside a wide gap, and make the real one narrower still.", "With spin–orbit coupling a gap in r²SCAN+rVV10 is usually too narrow, so it needn't be nearer the real one than the gap without.", "Its values with spin–orbit coupling are our DFT code's without it, plus the changes that VASP finds in r²SCAN, since our DFT code can't add it with our PAW files that hold 4f electrons in the core."], "structure": {"cell": {"a": 4.229, "b": 16.156, "c": 11.046}, "sites": [["Fr", "4c", 0, 0.2573, 0.25], ["Ho", "4a", 0, 0, 0], ["Cd", "4c", 0, 0.5434, 0.25], ["Se", "4c", 0, 0.9429, 0.25], ["Se", "8f", 0, 0.3822, 0.5423]], "relaxed_in": "r²SCAN+rVV10", "before_relaxation": {"source": "a guess, made by putting other elements into another crystal's structure, with its cell estimated from like compounds, by learned potentials and a fit to DFT's volumes", "space_group": "Cmcm", "cell": {"a": 4.309, "b": 16.35, "c": 11.18}, "sites": [["Fr", "4c", 0, 0.2559, 0.25], ["Ho", "4a", 0, 0, 0], ["Cd", "4c", 0, 0.5396, 0.25], ["Se", "4c", 0, 0.9401, 0.25], ["Se", "8f", 0, 0.3838, 0.5445]]}}, "values": {"formation_energy_eV_per_atom": -1.587, "energy_above_hull_meV_per_atom": 0, "band_gap_eV": 2.54, "gap_is_direct": true, "least_direct_gap_eV": 2.54, "density_g_per_cm3": 6.49, "volume_Å3_per_atom": 31.45, "magnetic_order_without_4f_moments": "none", "formation_energy_with_spin_orbit_eV_per_atom": -1.583, "band_gap_with_spin_orbit_eV": 2.41, "least_direct_gap_with_spin_orbit_eV": 2.41, "dimensions_of_bonding": 3, "is_polar": false, "nearest_neighbours_Å": {"Cd–Se": 2.59, "Ho–Se": 2.88, "Fr–Se": 3.67}, "neighbours": {"Fr": "8 Se (2 at 3.67, 2 at 3.81 and 4 at 3.85 Å)", "Ho": "6 Se (4 at 2.88 and 2 at 2.91 Å) [HoSe₆ octahedron, angles 86 to 94°]", "Cd": "4 Se (2 at 2.59 and 2 at 2.67 Å) [CdSe₄ tetrahedron, angles 105 to 125°]", "Se1": "2 Cd at 2.67 Å, 2 Ho at 2.91 Å and 2 Fr at 3.67 Å", "Se2": "1 Cd at 2.59 Å, 2 Ho at 2.88 Å and 3 Fr (1 at 3.81 and 2 at 3.85 Å)"}, "shortest_distances_of_other_pairs_Å": {"Ho–Cd": 3.55}, "lowest_mixture_of_other_formulas": [{"formula": "Fr2Cd3Se4", "space_group": "Ibam", "share_of_atoms": 0.5, "formation_energy_eV_per_atom": -1.028, "structure_is_by_analogy": true}, {"formula": "FrHo3Se5", "space_group": "Pnma", "share_of_atoms": 0.5, "formation_energy_eV_per_atom": -2.137, "structure_is_by_analogy": true}], "energy_above_that_mixture_meV_per_atom": -5}, "notes_on_the_results": {"notes": ["Through its 6 Se, Ho shares edges with 2 Ho and 4 Cd, and corners with 2 Ho (Ho–Se–Ho 143°). Through its 4 Se, Cd shares edges with 4 Ho, and corners with 2 Cd (Cd–Se–Cd 105°). That count leaves out Fr.", "The formation energy is relative to bcc Fr (a calculated form, as the solid has never been made), hcp Ho (taken without spin, though weak 5d moments would lower that metal by about 20 meV per atom in r²SCAN with 4f frozen), hcp Cd and trigonal Se.", "The relaxed crystal is itself among the listed phases, one built by analogy with a form of CsDyCdSe₃.", "No moments survive from a start with parallel spins.", "The band gap is direct, at Γ.", "In VASP's r²SCAN, the gap with spin–orbit coupling is 2.46 eV, against 2.59 eV without it. Its band edges weren't searched for again with spin–orbit coupling, so its gap with that may be too wide."]}, "run_times": {"relaxation_and_ground_state": ["Our DFT code, r²SCAN+rVV10 single point, 2 runs (12 atoms): 92 s (120 k-points) and 1.9 min (24 k-points, spin-polarised) on 4 vCPUs (Intel Xeon).", "Our DFT code, r²SCAN+rVV10 relaxation (12 atoms, 24 k-points, 7 steps): 5.2 min on 4 vCPUs (Intel Xeon).", "Our DFT code, r²SCAN+rVV10 single point with band energies (12 atoms, 24 k-points, bands at 49 k-points): 22 s on 16 vCPUs (Intel Xeon).", "Our DFT code, r²SCAN+rVV10 single point with band energies (12 atoms, 24 k-points, bands at 4 k-points): 51 s on 4 vCPUs (Intel Xeon)."]}}